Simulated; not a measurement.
{"title": "Later ligand exchange, on amorphous SiO₂ with 4.1 OH per nm²: first HfCp(NMe₂)₃ binds at O–H and loses NMe₂ as HNMe₂; and in this step the grafted group loses NMe₂ as HNMe₂ to another O–H", "sort": "later ligand exchange", "process": "Steps of this sort occur in a precursor's half-cycle of atomic layer deposition. These molecules and this surface are one of many combinations that were calculated for comparison, and need not be a working process.", "equation": "O–H* + O–Hf(C₅H₅)(NMe₂)₂* → (O)₂Hf(C₅H₅)(NMe₂)* + HNMe₂", "notation": "A star marks what is bound to the surface. The atoms before a grafted atom count the surface's hydrogens that its ligands have taken, and it may be bonded to more. Cp is cyclopentadienyl and NMe₂ is dimethylamido.", "surface": "amorphous SiO₂ with 4.1 OH per nm², carrying the product of O–H* + HfCp(NMe₂)₃ → O–Hf(C₅H₅)(NMe₂)₂* + HNMe₂. Its Hf atom is bonded to one O of the face's own", "molecules": ["HfCp(NMe₂)₃, (cyclopentadienyl)tris(dimethylamido)hafnium", "HNMe₂, dimethylamine"], "series": [{"series": "on several surfaces: first HfCp(NMe₂)₃ binds at X–H and loses NMe₂ as HNMe₂; and in this step the grafted group loses NMe₂ as HNMe₂ to another X–H", "what_changes": "the surface", "here": "amorphous SiO₂ with 4.1 OH per nm²"}, {"series": "on amorphous SiO₂ with 4.1 OH per nm²: first M(C₅H₅)(NMe₂)₃ binds at O–H and loses NMe₂ as HNMe₂; and in this step the grafted group loses NMe₂ as HNMe₂ to another O–H", "what_changes": "the central atom M", "here": "Hf"}, {"series": "on amorphous SiO₂ with 4.1 OH per nm²: first a precursor of Hf binds at O–H and loses NMe₂ as HNMe₂; and in this step the grafted group loses NMe₂ as HNMe₂ to another O–H", "what_changes": "the rest of the precursor", "here": "HfCp(NMe₂)₃"}, {"series": "on amorphous SiO₂ with 4.1 OH per nm²: HfCp(NMe₂)₃ loses one NMe₂ after another, the first as it arrives from the gas", "what_changes": "the number of ligands already lost", "here": 1}], "method": {"slab": "The slab was cut from a glass that the learned potential PET-MAD-S 1.6 quenched from the melt, and that r²SCAN+rVV10 relaxed to zero stress. Its lower part is held, and the cut bonds there are capped with H or OH. That potential chose which silanols to condense, and annealed the top, and r²SCAN+rVV10 then chose among several forms. This is one patch of 1.5 nm² of one glass, whose sites differ from each other and from other patches'. It has strained small rings, and hollows about 5 Å deep. The first exchange was kept to silanols with another Si's within 3.2 Å, so that a second is in reach. For this record DFT relaxed all but the 34 held atoms of the slab's 129 (HfSi₂₉C₉H₂₈N₂O₆₀), in a periodic cell of 12.05 by 12.04 Å at 91° (1.45 nm²) that is 27.5 Å high.", "dft": "Plane-wave PAW DFT in our DFT code, with a cutoff of 540 eV (around which the plane waves fade out), the Γ point alone, Gaussian smearing of 0.01 eV and a dipole correction. Each gas is one molecule in a box, at the same cutoff. Structures were converged on r²SCAN+rVV10's own forces, to 0.03 eV/Å unless a doubt says otherwise, by our optimiser, in which a learned potential only chooses the next point. Each energy is then a single point with a search for lower electronic states, magnetic ones included. The values in HSE06-D3(BJ), rev-vdW-DF2, RPBE and ωB97M-V are such single points on r²SCAN+rVV10's structures, and not those methods' own minima or saddles. RPBE has no dispersion term, so can put a state that dispersion binds, as it does a large adsorbed molecule, far too high.", "search": "Paths were searched with the potential PET-MAD (PET-MAD-S 1.6, learned from r²SCAN without spin), with D3(BJ) added. From 4 choices of reacting atoms it relaxed 224 poses with the bonds half made, tried to climb from 32 of them to saddles, and drove the bonds from 20 other starts, and found 42 paths, repeats included. A second learned potential made 181 further searches for saddles. 10 of the lowest paths were then tried in DFT. The record gives one that runs downhill from the gas if there is one, and otherwise the lowest, preferring those without side reactions. Each saddle has a negative curvature in DFT, and was followed down on both sides. A lower path, or another reaction altogether, may exist.", "zero_point_terms": "They are harmonic, from the vibrations of 13 atoms at and around the reacting bonds, with all the others held. Each is for r²SCAN+rVV10's own states, and needn't suit a method whose value is between others.", "warnings": "The optimiser's points go through the program's interface for dynamics, which can warn of a trajectory's energy whenever the search jumps to an unrelated structure. A real change of electronic state at a given structure shows against its single point, and is then listed as a doubt."}, "known_errors": ["This sort of step missed our check against measurements. Against 4 measured apparent activation energies, of silanes with silica's OH and of water with Al–CH₃, with zero-point terms added, r²SCAN+rVV10 was off by 0.27 eV on average (31% of their mean size), and too low in 2. On the same structures the error was 0.26 eV (30%) in HSE06-D3(BJ), 0.28 eV (33%) in rev-vdW-DF2, 0.48 eV (56%) in RPBE. Of 5 differences over 0.3 eV between those cases, r²SCAN+rVV10 had the right sign in 3, and was off by 0.45 eV (55%) on average. One reference was measured in supercritical CO₂, and one is our slope through two measured rates. No barrier of a metal precursor, or on a nitride, was checked. As a rough test of energies, one molecule's ligand exchanges in r²SCAN+rVV10 released this share of a whole cycle's measured heat, which includes the film's condensation: 72% for Al₂O₃.", "In 97 random steps of this kind, searched with one potential, a second search with twice the tries found a path more than 0.1 eV lower, or one with no barrier, in 16, where barriers averaged 0.9 eV. Three slower ones hadn't ended, and neither search can find a mechanism that wasn't among its routes.", "On our structures, mostly of non-metals, VASP's single points repeated 133 of r²SCAN+rVV10's barriers to 0.008 eV on average (1% of their mean size), and 159 reaction energies to 0.012 eV (1%). A finer k-mesh moved such values by under 0.01 eV on average (under 1%), and by 0.17 eV at most.", "Energies are electronic ones, extrapolated to no smearing, with no zero-point, thermal or entropy terms and no spin–orbit coupling. They hold for this slab and coverage, and the slab's size wasn't varied for this case."], "reacting_bonds": {"site_and_mechanism": "at an OH bonded to one Si, with that group's own hydrogen", "bonds_to_form": ["H97–N122", "Hf101–O96"], "bonds_to_break": ["O96–H97"], "bonds_free_to_break_or_stay": ["Hf101–N122"]}, "outcome": "Two saddles were found on the path. The path's largest rise is from the path's end to the products apart.", "values": [{"quantity": "barrier", "definition": "The energy of saddle 1 less that of the surface before the step. It's the path's largest rise from a minimum to a later saddle. The path itself starts 0.07 eV above the latter, and no barrier between those two was calculated.", "eV": {"r²SCAN+rVV10": 0.34, "HSE06-D3(BJ)": 0.4, "rev-vdW-DF2": 0.35, "RPBE": 0.48, "ωB97M-V": 0.46}, "agreement": "The slab's 4 methods with dispersion span 0.12 eV, or 35% of r²SCAN+rVV10's value.", "zero_point_term_to_add_eV": {"r²SCAN+rVV10": -0.1}}, {"quantity": "reverse barrier", "definition": "The energy of saddle 1 less that of the path's end. It's the largest such rise on the way back from the path's end.", "eV": {"r²SCAN+rVV10": 0.85, "HSE06-D3(BJ)": 0.78, "rev-vdW-DF2": 0.71, "RPBE": 0.46, "ωB97M-V": 1.05}, "agreement": "The slab's 4 methods with dispersion span 0.34 eV, or 40% of r²SCAN+rVV10's value.", "zero_point_term_to_add_eV": {"r²SCAN+rVV10": -0.19}}, {"quantity": "largest rise", "definition": "Each method's own largest rise from one state to a later one, between the reactants and the products, among the states that it calculated. In r²SCAN+rVV10 it's from the path's end to the products apart.", "eV": {"r²SCAN+rVV10": 0.6, "HSE06-D3(BJ)": 0.53, "rev-vdW-DF2": 0.5, "RPBE": 0.48, "ωB97M-V": 0.66}, "agreement": "The slab's 4 methods with dispersion span 0.16 eV, or 27% of r²SCAN+rVV10's value.", "zero_point_term_to_add_eV": {"r²SCAN+rVV10": -0.11}}, {"quantity": "reaction energy", "definition": "The energy of the products apart less that of the surface before the step. It's negative where the step releases energy. The surface after was relaxed from this path's end, and may not be in its lowest form.", "eV": {"r²SCAN+rVV10": 0.09, "HSE06-D3(BJ)": 0.14, "rev-vdW-DF2": 0.14, "RPBE": -0.39, "ωB97M-V": 0.07}, "agreement": "The slab's 4 methods with dispersion agree on the sign, and span 0.07 eV. RPBE, without dispersion, has the opposite sign to r²SCAN+rVV10.", "zero_point_term_to_add_eV": {"r²SCAN+rVV10": -0.02}}, {"quantity": "reaction energy before anything leaves", "definition": "The energy of the path's end less that of the surface before the step.", "eV": {"r²SCAN+rVV10": -0.51, "HSE06-D3(BJ)": -0.38, "rev-vdW-DF2": -0.36, "RPBE": 0.01, "ωB97M-V": -0.59}, "agreement": "The slab's 4 methods with dispersion agree on the sign, and span 0.23 eV, or 45% of r²SCAN+rVV10's value.", "zero_point_term_to_add_eV": {"r²SCAN+rVV10": 0.09}}, {"quantity": "desorption energy of what leaves", "definition": "The energy of the products apart less that of the path's end. It includes the surface's relaxation afterwards, and no barrier to it was searched for.", "eV": {"r²SCAN+rVV10": 0.6, "HSE06-D3(BJ)": 0.53, "rev-vdW-DF2": 0.5, "RPBE": -0.4, "ωB97M-V": 0.66}, "agreement": "The slab's 4 methods with dispersion agree on the sign, and span 0.16 eV, or 27% of r²SCAN+rVV10's value. RPBE, without dispersion, has the opposite sign to r²SCAN+rVV10.", "zero_point_term_to_add_eV": {"r²SCAN+rVV10": -0.11}}], "rate_constants": {"about": "log₁₀ of rates in s⁻¹ over one saddle at one site, by harmonic transition-state theory. Each takes its method's energies, and r²SCAN+rVV10's quantum vibrations of the atoms that the zero-point terms cover, with those under 50 cm⁻¹ raised to that. The spread is that of the methods with dispersion. It isn't the whole error, since tunnelling, other paths, anharmonic motion and the other atoms' entropy are left out. None is given where a barrier is too low for the theory, or from a molecule that the method binds by under 3kT. They haven't been checked against measurements, and aren't rates of growth or etching.", "tables": [{"of": "From the surface before the step over saddle 1. Another stretch of the step rises by more than this barrier, so the whole step can be slower.", "rates": [{"celsius": 100, "log10_per_second": {"r²SCAN+rVV10": 9.4, "HSE06-D3(BJ)": 8.5, "rev-vdW-DF2": 9.2, "RPBE": 7.4, "ωB97M-V": 7.7}, "spread_in_decades": 1.7}, {"celsius": 200, "log10_per_second": {"r²SCAN+rVV10": 10.1, "HSE06-D3(BJ)": 9.4, "rev-vdW-DF2": 10.0, "RPBE": 8.6, "ωB97M-V": 8.7}, "spread_in_decades": 1.4}, {"celsius": 300, "log10_per_second": {"r²SCAN+rVV10": 10.5, "HSE06-D3(BJ)": 10.0, "rev-vdW-DF2": 10.4, "RPBE": 9.3, "ωB97M-V": 9.4}, "spread_in_decades": 1.1}, {"celsius": 400, "log10_per_second": {"r²SCAN+rVV10": 10.9, "HSE06-D3(BJ)": 10.4, "rev-vdW-DF2": 10.8, "RPBE": 9.8, "ωB97M-V": 9.9}, "spread_in_decades": 1.0}]}, {"of": "Backwards from the path's end over saddle 1. The molecule can desorb instead, so this doesn't rank gases by how readily they react.", "rates": [{"celsius": 100, "log10_per_second": {"r²SCAN+rVV10": 4.0, "HSE06-D3(BJ)": 4.8, "rev-vdW-DF2": 5.8, "RPBE": null, "ωB97M-V": 1.2}, "spread_in_decades": 4.6}, {"celsius": 200, "log10_per_second": {"r²SCAN+rVV10": 6.0, "HSE06-D3(BJ)": 6.6, "rev-vdW-DF2": 7.4, "RPBE": null, "ωB97M-V": 3.8}, "spread_in_decades": 3.6}, {"celsius": 300, "log10_per_second": {"r²SCAN+rVV10": 7.3, "HSE06-D3(BJ)": 7.8, "rev-vdW-DF2": 8.5, "RPBE": null, "ωB97M-V": 5.4}, "spread_in_decades": 3.1}, {"celsius": 400, "log10_per_second": {"r²SCAN+rVV10": 8.2, "HSE06-D3(BJ)": 8.6, "rev-vdW-DF2": 9.2, "RPBE": null, "ωB97M-V": 6.6}, "spread_in_decades": 2.6}]}]}, "notes": ["Where two minima follow each other on the path, the saddle between them wasn't located. They can differ in conformation or in bonding.", "A separate search over sites and conformers found no product of this equation alone that lies more than 0.05 eV below this path's."], "states": {"about": "All of these are r²SCAN+rVV10's, unless a key names another method. An atom's number is its place in the cell, and a bonded neighbour is any atom within about 1.3 times the sum of the covalent radii, which at a saddle can be a mere contact. Energies count from the surface before the step, with any arriving gas far away. An imaginary wavenumber is from DFT's curvature along a direction that the optimiser's model gave, so its size is a lower limit. A slab's gap and edges are those of the whole thin slab at its k-points, surface states and underside included, so they aren't the material's own. Where a molecule has no bound empty level, its LUMO is a state of its box. The dipole is the whole cell's, and is positive where its positive end is on top.", "in_order": [{"state": "the surface before the step", "is": "a minimum", "energy_eV": 0.0, "lengths_Å": {"H97–N122": 3.66, "Hf101–O96": 4.33, "O96–H97": 0.97, "Hf101–N122": 2.08}, "bonded_neighbours_Å": {"O96": "H97 0.97, Si72 1.63", "H97": "O96 0.97", "Hf101": "N113 2.00, N122 2.08, O100 2.03, C105 2.48, C106 2.49, C102 2.49, C103 2.50, C104 2.51, C112 2.83", "N122": "C121 1.46, C123 1.46, Hf101 2.08"}, "bader_charges_e": {"O96": -1.46, "H97": 0.63, "Hf101": 2.4, "N122": -1.26}, "gap_eV": {"r²SCAN+rVV10": 4.02, "HSE06-D3(BJ)": 4.86}, "band_edges_from_the_vacuum_eV": {"r²SCAN+rVV10": {"highest_filled": -5.36, "lowest_empty": -1.34}, "HSE06-D3(BJ)": {"highest_filled": -5.94, "lowest_empty": -1.08}}, "dipole_e_Å": 0.0}, {"state": "the path's start", "is": "a minimum", "energy_eV": 0.07, "lengths_Å": {"H97–N122": 2.74, "Hf101–O96": 4.04, "O96–H97": 0.97, "Hf101–N122": 2.02}}, {"state": "saddle 1", "is": "a saddle", "energy_eV": 0.34, "lengths_Å": {"H97–N122": 1.28, "Hf101–O96": 3.73, "O96–H97": 1.24, "Hf101–N122": 2.16}, "angles_deg": {"O96–H97–N122": 170, "Hf101–N122–H97": 102, "H97–O96–Hf101": 29, "N122–Hf101–O96": 40}, "imaginary_wavenumber_per_cm": 781, "bonded_neighbours_Å": {"O96": "H97 1.24, Si72 1.59", "H97": "O96 1.24, N122 1.28", "Hf101": "O100 1.91, N113 2.05, N122 2.16, C104 2.47, C103 2.49, C105 2.50, C102 2.52, C106 2.53", "N122": "H97 1.28, C121 1.47, C123 1.48, Hf101 2.16"}, "bader_charges_e": {"O96": -1.53, "H97": 0.57, "Hf101": 2.43, "N122": -1.24}, "gap_eV": {"r²SCAN+rVV10": 4.09, "HSE06-D3(BJ)": 5.04}, "dipole_e_Å": 0.55}, {"state": "intermediate 1", "is": "a minimum", "energy_eV": 0.26, "lengths_Å": {"H97–N122": 1.07, "Hf101–O96": 3.84, "O96–H97": 1.63, "Hf101–N122": 2.22}}, {"state": "intermediate 2", "is": "a minimum", "energy_eV": 0.28, "lengths_Å": {"H97–N122": 1.06, "Hf101–O96": 3.81, "O96–H97": 1.67, "Hf101–N122": 2.23}}, {"state": "saddle 2", "is": "a saddle", "energy_eV": 0.29, "lengths_Å": {"H97–N122": 1.04, "Hf101–O96": 3.78, "O96–H97": 1.94, "Hf101–N122": 2.24}, "angles_deg": {"O96–H97–N122": 141, "Hf101–N122–H97": 100, "H97–O96–Hf101": 40, "N122–Hf101–O96": 48}, "imaginary_wavenumber_per_cm": 52, "bonded_neighbours_Å": {"O96": "Si72 1.57", "H97": "N122 1.04", "Hf101": "O100 1.90, N113 2.03, N122 2.24, C104 2.47, C103 2.50, C105 2.51, C102 2.52, C106 2.52", "N122": "H97 1.04, C123 1.48, C121 1.48, Hf101 2.24"}, "bader_charges_e": {"O96": -1.57, "H97": 0.47, "Hf101": 2.42, "N122": -1.19}, "gap_eV": {"r²SCAN+rVV10": 4.13, "HSE06-D3(BJ)": 5.09}, "dipole_e_Å": 0.8}, {"state": "the path's end", "is": "a minimum", "energy_eV": -0.51, "lengths_Å": {"H97–N122": 1.03, "Hf101–O96": 2.15, "O96–H97": 2.65, "Hf101–N122": 2.41}, "bonded_neighbours_Å": {"O96": "Si72 1.63, Hf101 2.15", "H97": "N122 1.03", "Hf101": "O100 1.97, O96 2.15, N113 2.11, N122 2.41, C104 2.51, C103 2.51, C102 2.52, C105 2.52, C106 2.53", "N122": "H97 1.03, C123 1.47, C121 1.48, Hf101 2.41"}, "bader_charges_e": {"O96": -1.55, "H97": 0.45, "Hf101": 2.51, "N122": -1.15}, "gap_eV": {"r²SCAN+rVV10": 3.65, "HSE06-D3(BJ)": 4.64}, "dipole_e_Å": 0.38}, {"state": "the surface after the step", "is": "a minimum", "lengths_Å": {"Hf101–O96": 2.02}, "bonded_neighbours_Å": {"O96": "Si72 1.62, Hf101 2.02", "Hf101": "O100 1.96, O96 2.02, N113 2.07, C104 2.47, C105 2.49, C103 2.50, C102 2.51, C106 2.52"}, "bader_charges_e": {"O96": -1.52, "Hf101": 2.49}, "gap_eV": {"r²SCAN+rVV10": 4.12, "HSE06-D3(BJ)": 5.09}, "band_edges_from_the_vacuum_eV": {"r²SCAN+rVV10": {"highest_filled": -5.73, "lowest_empty": -1.62}, "HSE06-D3(BJ)": {"highest_filled": -6.32, "lowest_empty": -1.23}}, "dipole_e_Å": 0.09}, {"state": "the leaving gas", "is": "a molecule of C₂H₇N", "lengths_Å": {"H97–N122": 1.01}, "bonded_neighbours_Å": {"H97": "N122 1.01", "N122": "H97 1.01, C121 1.45, C123 1.45"}, "bader_charges_e": {"H97": 0.34, "N122": -1.03}, "homo_lumo_gap_eV": {"r²SCAN+rVV10": 5.15, "HSE06-D3(BJ)": 5.61}}]}, "structures": {"about": "Positions in Å of the reacting groups and the atoms that hold them, with the vacuum along +z. The slab is periodic in its plane, so two bonded atoms may be printed a cell apart. The minima and saddles are r²SCAN+rVV10's.", "the path's start": "Si72 8.27 6.42 14.72; O96 8.40 5.04 15.58; H97 9.31 4.83 15.87; Hf101 11.90 4.35 17.47; C121 9.15 4.60 18.73; N122 10.14 3.68 18.20; C123 9.80 2.30 18.54; H124 9.11 4.56 19.83; H125 9.38 5.63 18.44; H126 8.15 4.36 18.35; H127 10.53 1.60 18.13; H128 8.82 2.04 18.13; H129 9.76 2.16 19.63", "saddle 1": "Si72 8.28 6.22 14.77; O96 8.49 4.86 15.56; H97 9.12 4.59 16.59; Hf101 11.71 4.60 17.42; C121 8.76 5.35 18.49; N122 9.59 4.38 17.76; C123 9.29 3.01 18.23; H124 8.89 5.24 19.57; H125 9.02 6.37 18.20; H126 7.71 5.19 18.25; H127 9.80 2.27 17.61; H128 8.22 2.81 18.16; H129 9.61 2.88 19.27", "saddle 2": "Si72 8.25 6.21 14.76; O96 8.47 4.88 15.56; H97 9.29 3.68 16.84; Hf101 11.73 4.44 17.42; C121 8.70 4.52 18.53; N122 9.66 3.66 17.81; C123 9.57 2.27 18.31; H124 8.97 4.55 19.59; H125 8.71 5.52 18.10; H126 7.70 4.11 18.41; H127 10.17 1.60 17.70; H128 8.53 1.94 18.26; H129 9.92 2.24 19.35", "the path's end": "Si72 8.29 6.38 14.81; O96 8.57 5.12 15.81; H97 8.20 2.93 17.25; Hf101 10.18 4.83 17.20; C121 7.35 3.98 18.68; N122 8.55 3.31 18.14; C123 8.86 2.13 18.96; H124 7.55 4.36 19.68; H125 7.06 4.81 18.03; H126 6.51 3.28 18.73; H127 9.63 1.53 18.48; H128 7.96 1.51 19.08; H129 9.21 2.43 19.95"}, "run_times": ["search for the lowest product with the learned potential PET-MAD and D3(BJ), 2 runs (129 to 139 atoms): 810 to 913 s each on 16 vCPUs (AMD EPYC).", "first guesses at the step's saddles with the learned potential PET-MAD and D3(BJ), 2 runs (129 to 139 atoms): 849 to 954 s each on 16 vCPUs (AMD EPYC).", "relaxations with a learned potential, and not DFT, 2 runs (119 to 129 atoms): 22 to 71 s each on one shared H100.", "checks of the proposed structures with the learned potential PET-MAD and D3(BJ), 3 runs (129 to 139 atoms): 84 to 644 s each on 8 vCPUs (AMD EPYC, Intel Xeon).", "r²SCAN+rVV10 relaxation in our DFT code, with the learned potential PET-MAD choosing the steps, 11 runs (101 to 129 atoms): 30 to 148 s each on 16 vCPUs (AMD EPYC).", "r²SCAN+rVV10 single point in our DFT code, with a search for lower electronic states, 17 runs (101 to 129 atoms): 40 to 138 s each on 16 vCPUs (AMD EPYC, Intel Xeon).", "r²SCAN+rVV10 relaxation of a molecule in our DFT code, with the learned potential PET-MAD choosing the steps (38 atoms): 103 s on 16 vCPUs (AMD EPYC).", "r²SCAN+rVV10 single point of a molecule in our DFT code, with a search for lower electronic states (38 atoms): 48 s on 16 vCPUs (AMD EPYC).", "search for the step's paths with the learned potential PET-MAD and D3(BJ) (129 atoms): 4,968 s on 16 vCPUs (AMD EPYC).", "searches for saddles and their ends with a learned potential, and not DFT, 3 runs (129 atoms): 32 to 121 s each on one shared H100.", "turning groups about their bonds, with no energies: 4 s on 4 vCPUs (AMD EPYC).", "r²SCAN+rVV10 search for saddles and their ends in our DFT code, with the learned potential PET-MAD choosing the steps (129 atoms): 3,926 s on 16 vCPUs (AMD EPYC).", "r²SCAN+rVV10 relaxation of a molecule in our DFT code, with the learned potential PET-MAD choosing the steps, 2 runs (10 atoms): 29 to 58 s each on 8 vCPUs (AMD EPYC).", "r²SCAN+rVV10 single point of a molecule in our DFT code, with a search for lower electronic states, 2 runs (10 atoms): 22 to 26 s each on 8 vCPUs (AMD EPYC).", "rev-vdW-DF2 single point of a molecule in our DFT code, with a search for lower electronic states (10 atoms): 25 s on 8 vCPUs (AMD EPYC).", "RPBE single point of a molecule in our DFT code, with a search for lower electronic states (10 atoms): 14 s on 8 vCPUs (Intel Xeon).", "HSE06-D3(BJ) single point of a molecule in our DFT code, with a search for lower electronic states (10 atoms): 33 s on 8 vCPUs (Intel Xeon).", "ωB97M-V single point of a molecule in our DFT code, with a search for lower electronic states (10 atoms): 92 s on 8 vCPUs (Intel Xeon).", "rev-vdW-DF2 single point in our DFT code, with a search for lower electronic states (129 atoms): 61 s on 16 vCPUs (AMD EPYC).", "RPBE single point in our DFT code, with a search for lower electronic states (129 atoms): 43 s on 16 vCPUs (AMD EPYC).", "HSE06-D3(BJ) single point in our DFT code, with a search for lower electronic states (129 atoms): 18 s on one H200.", "ωB97M-V single point in our DFT code, with a search for lower electronic states (129 atoms): 47 s on one H200.", "rev-vdW-DF2 single points on 4 structures in our DFT code, with a search for lower electronic states (129 atoms): 240 s on 16 vCPUs (AMD EPYC).", "RPBE single points on 4 structures in our DFT code, with a search for lower electronic states (129 atoms): 179 s on 16 vCPUs (AMD EPYC).", "HSE06-D3(BJ) single points on 4 structures in our DFT code, with a search for lower electronic states (129 atoms): 60 s on one H200.", "ωB97M-V single points on 4 structures in our DFT code, with a search for lower electronic states (129 atoms): 114 s on one H200.", "r²SCAN+rVV10 force constants by finite differences in our DFT code, 5 runs (119 to 129 atoms): 169 to 1,800 s each on 16 vCPUs (AMD EPYC, Intel Xeon).", "r²SCAN+rVV10 force constants by finite differences in our DFT code (10 atoms): 235 s on 8 vCPUs (AMD EPYC)."]}